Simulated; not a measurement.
{"material": "perovskite SrTiO₃, as a (110) film at +0.5% biaxial strain", "wanted": "its permittivity, soft modes and gap, as a capacitor's dielectric", "series": ["perovskite SrTiO₃, as a (hkl) film at +0.5% biaxial strain: the film's plane changes", "perovskite SrTiO₃, as a (110) film under biaxial strain: the strain changes"], "method": "Plane-wave PAW DFT in VASP 6.6.1 (a patched build, r10), at 0 K and without spin, in a neutral periodic cell, Sr₄Ti₄O₁₂. It has a cutoff of 600 eV, mostly the GW potentials, a correction for Pulay stress, and 16 k-points, moved a quarter of a step off Γ. The learned potential PET-MAD searched for distortions from 34 shaken starts, in 2 orientations, and PBEsol relaxed its lowest 3 minima and went on from the lowest. Each functional relaxed the atoms and the lattice itself, and went on downhill wherever a vibration at Γ was unstable, alone or with a strain, whose stiffness was taken from the learned potential. So only distortions with this cell's period were tried. The film is a bulk cell with no surfaces, which can stretch and shear out of its plane. Its strain is counted from the stress-free cell's lattice in the same functional, made cubic at its own volume, and is positive in tension. Force constants are by central differences: along all 57 directions in PBEsol, and along the soft and polar ones (11 in r²SCAN+rVV10 and 16 in the LDA) in the others, with PBEsol's between the rest. Optical permittivities and Born charges are by perturbation theory, which VASP doesn't have for meta-GGAs. So each permittivity that is labelled r²SCAN+rVV10 has that functional's structure and forces, but PBEsol's optical part and Born charges on that structure. For fields of 1 MV/cm, the atoms are relaxed at fixed strain under the field's forces on their zero-field Born charges, with the symmetry that the field leaves. Gaps are on a finer mesh through Γ. A hybrid's is for the r²SCAN+rVV10 structure, as PBEsol's gap there plus the hybrid's change from it on a coarse mesh. The dielectric-dependent hybrid is PBE0 with its share of exact exchange set to 1 over PBEsol's mean optical permittivity there.", "definitions": "Permittivities are relative and at fixed strain, for one domain with classical ions at 0 K, and have no part from moving walls, hopping defects or carriers. a, b and c are the conventional axes of the ideal perovskite structure, as this cell deforms them. Where it shears them, values along a, b and c are along the three perpendicular directions that lie nearest to them. A mean is a third of the trace. A numerical range is for every force constant being 0.1 eV/Å² stiffer or softer, and a permittivity is given as over a value where a direction that carries a dipole is too flat to resolve. The permittivity between two fields is the change in electric displacement over the change in field, each applied to the relaxed cell. An axis's soft mode is the lowest transverse vibration that gives at least a tenth of the ions' permittivity along it, or else the one that gives most. Where several give about a tenth, a slight change in the forces can change which that is. Even with no strain, a film's plane can split equal vibrations, and so their share. A negative frequency is an imaginary one. A polar distortion is one that allows a polarisation which the ions on their ideal sites wouldn't, and may be only a dopant's off-centring. Shifts are from the nearest ideal sites, less the anions' mean shift. Their polarisation has no part from the electrons, and includes that of the atoms that move around a dopant or vacancy, which isn't ferroelectricity. Space groups hold within 0.012 Å, and coordinations are Hoppe's effective ones. A cell's framework is the bonds of the cations on Ti's sites, up to 1.3 times each one's mean length. The cell counts as its phase while it keeps most of the ideal framework's bonds, gains few others, and keeps roughly its shape, so it may be tilted, distorted, or rebuilt around a dopant.", "known_errors": ["Against measurements, where the first method is judged by marks that were set beforehand. In these checks alone, a cell with any polar distortion counts as having a 1/ε of 0, since none of the measured crystals is ferroelectric.", "1/ε of titanates and KTaO₃ at room temperature, in r²SCAN+rVV10, PBEsol and the LDA: 5 values are off by a mean 46%, 61% and 32%, or with signs −43%, −61% and −12% (mark 20%). That misses. Scored again afterwards, with each polar cell's own permittivity: 5 values are off by a mean 36%, 42% and 32%, or with signs −33%, −41% and −12%.", "1/ε of rutile, titanates and BaZrO₃ under 50 K, in r²SCAN+rVV10, PBEsol and the LDA: 6 values are off by a mean 32%, 49% and 31%, or with signs −27%, −49% and −2.7% (mark 20%). That misses.", "1/ε between undoped oxides or their axes, in r²SCAN+rVV10, PBEsol and the LDA: 20 changes are off by 23%, 24% and 26% of their mean size (mark 50%); the sign is right in 20, 20 and 20 of 20 (mark 80%). That passes. Scored again afterwards, with each polar cell's own permittivity: 20 changes are off by 24%, 26% and 26% of their mean size; the sign is right in 20, 19 and 20 of 20.", "Whether a crystal, alloy or strained film is ferroelectric when cold, in r²SCAN+rVV10, PBEsol and the LDA: it's right in 17, 15 and 17 of 19 (mark 80%). That passes.", "Anatase's soft mode under strain, with no measurement on strained rutile, in r²SCAN+rVV10, PBEsol and the LDA: 3 changes are off by 113%, 121% and 62% of their mean size (mark 50%); the sign is right in 3, 3 and 3 of 3 (mark 100%). That misses.", "SrTiO₃'s permittivity between ±1 MV/cm at room temperature, from a fit that is probably extrapolated, and which of two directions in rutile a field lowers more, in r²SCAN+rVV10, PBEsol and the LDA: 1 value is off by 39%, 54% and 17%, or with signs 39%, 54% and 17% (mark 30%); the sign is right in 1, 1 and 1 of 1 (mark 100%). That misses.", "Undoped oxides' soft modes at room temperature, in r²SCAN+rVV10, PBEsol and the LDA: 11 values are off by a mean 17%, 27% and 15%, or with signs −14%, −27% and −9% (mark 15%). That misses.", "Lattice constants from rutile to RuO₂, IrO₂ and SnO₂, in r²SCAN+rVV10, PBEsol and the LDA: 6 changes are off by 10%, 17% and 16% of their mean size (mark 20%); the sign is right in 6, 6 and 6 of 6 (mark 100%). That passes.", "Undoped oxides' lattice constants at room temperature, in r²SCAN+rVV10, PBEsol and the LDA: 12 values are off by a mean 0.2%, 0.3% and 1.2%, or with signs −0.2%, −0.3% and −1.2% (mark 0.5%). That passes.", "Undoped oxides' optical permittivity, which for the first method is PBEsol's on its structure, in r²SCAN+rVV10, PBEsol and the LDA: 7 values are off by a mean 15%, 16% and 15%, or with signs 15%, 16% and 15% (mark 10%). That misses.", "Undoped oxides' gaps, mostly optical ones, in HSE06, the dielectric-dependent hybrid, r²SCAN+rVV10, PBEsol and the LDA: 18 values are off by a mean 8%, 6%, 29%, 42% and 40%, or with signs −2.6%, 3.0%, −29%, −42% and −40% (mark 10%); 11 changes are off by 38%, 20%, 38%, 48% and 43% of their mean size (mark 50%); the sign is right in 10, 11, 10, 9 and 10 of 11 (mark 80%). That passes.", "Undoped SrTiO₃ is slightly ferroelectric here in r²SCAN+rVV10 and PBEsol, but not in the LDA, so a change that undoes this can raise its permittivity. The real crystal isn't polar even when cold, because of its ions' quantum motion, which is left out here.", "A ferroelectric cell's permittivity is that of one frozen domain. So a dopant or strain that makes it more polar can lower it here, and yet raise it at room temperature, by bringing the Curie point nearer. No such permittivity has a check against measurements.", "A finer k-mesh moved a soft mode's force constant by up to 0.1 eV/Å² in rutile, anatase and SrTiO₃, which is about 3% of a permittivity of 100, and 30% of one of 1,000. Equivalent axes can differ by as much. Four cases were repeated whole on finer meshes, which moved their gaps by under 1%.", "In the first 63 repeats in Quantum ESPRESSO, with other potentials, PBEsol's 1/ε differed by a median 3%. Soft crystals differed more: KTaO₃'s permittivity was about 330 here and 2,500 there, and BaO's 109 and 75.", "The learned potential slightly favours polar forms. Of the first 135 cells that were searched again from another seed, two ended lower, by 1 and 4 meV per formula unit. "], "doubts": ["Some of these results are doubtful; see the notes after them."], "principal_static_permittivities": {"r²SCAN+rVV10": [136, 570, 740], "PBEsol": [106, 254, 301]}, "its_share_of_the_ions'_permittivity": {"r²SCAN+rVV10": [0.75, 0.27, 0.28], "PBEsol": [0.12, 0.12, 0.3]}, "the_cell's_lowest_and_highest_optical_vibration_per_cm": {"PBEsol": [31, 816]}, "gap_eV": {"r²SCAN+rVV10": 2.37, "PBEsol": 2.1, "HSE06": 3.49, "dielectric-dependent hybrid": 3.43}, "dielectric-dependent_hybrid's_share_of_exact_exchange": 0.162, "space_group": {"r²SCAN+rVV10": "P1, with a polar distortion", "PBEsol": "Cc, with a polar distortion", "LDA": "Cc, with a polar distortion"}, "a_b_c_A": {"r²SCAN+rVV10": [3.899, 3.903, 3.917], "PBEsol": [3.895, 3.895, 3.912]}, "angles_deg": {"r²SCAN+rVV10": [90.0, 90.0, 90.5], "PBEsol": [90.0, 90.0, 90.5]}, "volume_per_formula_unit_A3": {"r²SCAN+rVV10": 59.6, "PBEsol": 59.36}, "polarisation_of_the_ions'_shifts_by_formal_charges_uC_per_cm2": {"r²SCAN+rVV10": 11.9, "PBEsol": 15.6}, "as_a_film": {"energy_over_the_stress-free_cell_meV_per_formula_unit": {"r²SCAN+rVV10": 2.7, "PBEsol": 2.1}}, "what_explains_them_in_r²SCAN+rVV10": {"by_element": {"Sr": {"shortest_bond_A": 2.638, "coordination": 11.6, "largest_shift_A": 0.06}, "Ti": {"shortest_bond_A": 1.893, "coordination": 5.9, "largest_shift_A": 0.08}, "O": {"largest_shift_A": 0.12}}, "framework's_bonds": {"ideal": 24, "lost": 0, "new": 0}, "valence_edge": {"elements'_shares": {"O": 0.98}}, "conduction_edge": {"elements'_shares": {"Ti": 0.94}}}, "r²SCAN+rVV10_structure": {"cell_A": [[3.899, -0.014, -3.916], [3.899, -0.014, 3.918], [0.036, -7.805, -0.002]], "fractional_positions": {"Sr": "0.9948 0.0021 0.5018; 0.9949 0.0019 0.0017; 0.4949 0.5019 0.5017; 0.4948 0.5021 0.0018", "Ti": "0.9919 0.5031 0.7525; 0.9923 0.5035 0.2528; 0.4923 0.0035 0.7528; 0.4919 0.0031 0.2525", "O": "0.0050 0.4815 0.4985; 0.0036 0.5152 0.9985; 0.2662 0.2598 0.7575; 0.5036 0.0152 0.4985; 0.2425 0.2361 0.2399; 0.5050 0.9815 0.9985; 0.2425 0.7602 0.7403; 0.2661 0.7365 0.2564; 0.7661 0.2365 0.7564; 0.7425 0.7361 0.7399; 0.7425 0.2602 0.2403; 0.7662 0.7598 0.2575"}}, "notes_on_the_results": {"doubts": ["In r²SCAN+rVV10, PBEsol and the LDA a vibration that carries a dipole is so soft that the static permittivity normal to the film is uncertain by more than 20%.", "The functionals differ more than twofold on the static permittivity normal to the film.", "The functionals differ more than twofold on the polarisation of its ions' shifts, so their static permittivities are for different states.", "In r²SCAN+rVV10, PBEsol and the LDA a field of 1 MV/cm seems to switch the cell to another polarisation or form, which may even lie slightly lower, so the permittivity between the fields includes that jump, and may not be reversible.", "In r²SCAN+rVV10, PBEsol and the LDA the cell is polar, so its permittivity may be a frozen ferroelectric's, and far from that at room temperature.", "In r²SCAN+rVV10 and the LDA a vibration is so flat that the space group, and the directions of any tilts or polarisation, aren't settled."]}, "run_times": ["a search with the learned potential PET-MAD, 2 runs (20 atoms): 102 to 157 s each on 16 vCPUs (AMD EPYC).", "PBEsol relaxation in VASP, 6 runs (20 atoms): 125 to 441 s each on 16 vCPUs (AMD EPYC, Intel Xeon).", "PBEsol forces on displaced atoms in VASP, 6 runs (20 atoms): 701 to 1,289 s each on 16 vCPUs (AMD EPYC).", "r²SCAN+rVV10 relaxation in VASP, 3 runs (20 atoms): 293 to 1,237 s each on 16 vCPUs (AMD EPYC).", "PBEsol permittivity and Born charges by perturbation theory in VASP, 3 runs (20 atoms): 582 to 1,308 s each on 16 vCPUs (AMD EPYC).", "r²SCAN+rVV10 forces on displaced atoms in VASP, 6 runs (20 atoms): 593 to 1,061 s each on 16 vCPUs (AMD EPYC).", "r²SCAN+rVV10 relaxation under constant forces in VASP, 6 runs (20 atoms): 731 to 1,310 s each on 16 vCPUs (AMD EPYC, Intel Xeon).", "r²SCAN+rVV10 levels on a fine mesh in VASP (20 atoms): 242 s on 16 vCPUs (Intel Xeon).", "PBEsol relaxation under constant forces in VASP, 2 runs (20 atoms): 391 to 617 s each on 16 vCPUs (AMD EPYC, Intel Xeon).", "PBEsol levels on a fine mesh in VASP, 3 runs (20 atoms): 137 to 176 s each on 16 vCPUs (AMD EPYC, Intel Xeon).", "LDA relaxation in VASP, 2 runs (20 atoms): 577 to 856 s each on 16 vCPUs (AMD EPYC).", "LDA forces on displaced atoms in VASP, 4 runs (20 atoms): 135 to 952 s each on 16 vCPUs (AMD EPYC, Intel Xeon).", "LDA permittivity and Born charges by perturbation theory in VASP (20 atoms): 618 s on 16 vCPUs (Intel Xeon).", "LDA relaxation under constant forces in VASP, 2 runs (20 atoms): 287 to 564 s each on 16 vCPUs (AMD EPYC, Intel Xeon).", "LDA levels on a fine mesh in VASP (20 atoms): 154 s on 16 vCPUs (AMD EPYC).", "HSE06 single point in VASP, 2 runs (20 atoms): 371 to 442 s each on 32 vCPUs (AMD EPYC, Intel Xeon).", "dielectric-dependent hybrid single point in VASP (20 atoms): 322 s on 32 vCPUs (Intel Xeon)."]}